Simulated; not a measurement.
{"formula": "Na3Si17", "space_group": "Fd-3m", "property": "relaxed structure and ground state", "method": {"name": "optB88-vdW", "program": "VASP 6.6.1", "in_general": "The crystal is relaxed with density functional theory in VASP, a plane-wave PAW code, using optB88-vdW, a nonlocal van der Waals functional, with spin. DFT starts from a learned potential's guess (PET-MAD or PET-OMat) where that lies near the starting structure, and from the starting structure too where the guess goes far. A few collinear magnetic orders are tried wherever a moment survives, and the relaxation keeps the starting symmetry unless such an order lowers it. All this is at 0 K, for perfectly ordered crystals, without zero-point energy, spin–orbit coupling or a Hubbard U. VASP gives the energies, forces and stresses, and our own optimiser moves the atoms and the cell, with the stress corrected for the finite cutoff."}, "structure": {"origin_choice": 2, "cell": {"a": 14.803}, "sites": [["Na", "8a", 0.125, 0.125, 0.125], ["Na", "16d", 0.5, 0.5, 0.5], ["Si", "8b", 0.375, 0.375, 0.375], ["Si", "32e", 0.2821, 0.2821, 0.2821], ["Si", "96g", 0.0674, 0.0674, 0.8712]], "relaxed_in": "optB88-vdW", "starting_structure": "a measured one from the Crystallography Open Database", "before_relaxation": {"space_group": "Fd-3m", "origin_choice": 2, "cell": {"a": 14.716}, "sites": [["Na", "8a", 0.125, 0.125, 0.125], ["Na", "16d", 0.5, 0.5, 0.5], ["Si", "8b", 0.375, 0.375, 0.375], ["Si", "32e", 0.282, 0.282, 0.282], ["Si", "96g", 0.0674, 0.0674, 0.8712]]}}, "values": {"volume_Å3_per_atom": 20.27, "density_g_per_cm3": 2.24, "formation_energy_eV_per_atom": 0.014, "band_gap_eV": 0.0, "magnetic_order": "none"}, "measured": ["Measured at an unlisted temperature: a = 14.716 Å (Stefanoski et al., Crystal Growth & Design, 2013; COD 4507227). The relaxed volume is 1.8% larger. In the measured cell, the relaxed fractional coordinates put every atom within 0.01 Å of its measured place."], "notes_on_the_results": {"notes": ["Relaxed Na₃Si₁₇: space group Fd-3m, 40 atoms in the primitive cell, 20.27 Å³ per atom, 2.24 g/cm³", "Neighbours: Na1 has 28 Si (12 at 3.95 and 16 at 4.03 Å). Na2 has 20 Si (2 at 3.20, 6 at 3.29 and 12 at 3.39 Å). Si1 has 4 Si at 2.38 Å and 4 Na at 3.20 Å. Si2 has 4 Si (1 at 2.38 and 3 at 2.39 Å) and 3 Na at 3.29 Å. Si3 has 4 Si (2 at 2.37, 1 at 2.39 and 1 at 2.41 Å) and 2 Na at 3.39 Å [2 more Na at 3.95 to 4.03 Å].", "Formation energy: 0.014 eV per atom, from bcc Na (space group Im-3m) and Si (space group Fd-3m).", "Magnetism: no moments survive from a start with parallel spins.", "Band gap (optB88-vdW): none, so it is a metal. Its Fermi level lies about 0.8 eV above a gap of about 0.8 eV, with 6 electrons between them for every 40 atoms. The density of states at the Fermi level, averaged over about 0.1 eV, is 0.34 per eV per atom."]}, "run_times": {"this_calculation": ["The learned potential PET-MAD, first guess at the structure, which DFT may not use (40 atoms): 10 s on 4 vCPUs (Intel Xeon).", "VASP, optB88-vdW single point (40 atoms, 2×2×2 k-mesh, spin-polarised, light settings): 1.9 min on 32 vCPUs (Intel Xeon).", "The learned potential PET-OMat, finite-difference Hessian to precondition DFT's relaxation, 2 runs (40 atoms): 10 to 11 s each on 4 vCPUs (AMD EPYC).", "VASP, optB88-vdW relaxation, 2 runs (40 atoms, 3 steps): 3.0 min (4×4×4 k-mesh) and 3.5 min (3×3×3 k-mesh) on 32 vCPUs (AMD EPYC).", "VASP, optB88-vdW single point with band energies (40 atoms, 4×4×4 k-mesh, bands at 22 k-points): 3.5 min on 32 vCPUs (AMD EPYC).", "Together these used 6.4 vCPU-hours."]}}